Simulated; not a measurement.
{"formula": "SrGa2O4", "space_group": "P2_1/c", "property": "point defect", "of": {"defect": "Si on Ga's site", "site": ["Ga", "4e", 0.2201, 0.5645, 0.3697]}, "method": {"name": "r²SCAN supercell at one k-point, searched from several starting structures in PBEsol, corrected for its size, and set against HSE06's band edges", "program": "VASP 6.6.1, with our DFT code for the band edges and the permittivity, and pydefect 0.10.1 for the correction", "known_error": "Twenty donors' levels were 0.15 eV from measured ones on average, but the seven deeper than 0.1 eV were 0.4 off and the worst 1.4; formation energies were 0.5 eV off for Schottky and Frenkel pairs, nearly all in halides, and a like calculation of neutral oxygen vacancies was 0.8 eV off."}, "notes": ["The remaining notes are on the crystal's structure and ground state.", "The gap in r²SCAN is typically 20 to 30% too narrow, by our tests."], "caution": "Some of these results are doubtful; see the notes after them.", "values": {"host_band_gap_eV": 4.93, "stable_charges": [1, 0], "further_charges_may_be_stable": true, "transition_levels": [{"charges": "+1/0", "above_valence_band_eV": null, "below_conduction_band_eV": null}], "formation_energy_with_fermi_level_at_valence_band_top_eV": {"+1": -3.22, "0": null, "-1": 7.25}, "formation_energy_with_fermi_level_in_mid_gap_eV": -0.75, "growth_for_these_energies": {"favours_the_defect": "most", "chemical_potentials_from_elements_at_0_K_eV": {"Si": -3.02, "Ga": 0.0}, "in_equilibrium_with": ["solid GaO from our own calculations", "solid Sr₂Ga₂SiO₇ (structure by analogy)"]}, "unpaired_electrons": {"+1": 0, "0": 1}}, "structure": {"cell": {"a": 8.387, "b": 8.99, "c": 10.687, "beta": 93.98}, "sites": [["Sr", "4e", 0.0041, 0.2119, 0.3692], ["Sr", "4e", 0.4639, 0.7374, 0.151], ["Ga", "4e", 0.1777, 0.0559, 0.1402], ["Ga", "4e", 0.2201, 0.5645, 0.3697], ["Ga", "4e", 0.2945, 0.1078, 0.6206], ["Ga", "4e", 0.3043, 0.5948, 0.8901], ["O", "4e", 0.0212, 0.0114, 0.8203], ["O", "4e", 0.1524, 0.2439, 0.076], ["O", "4e", 0.2173, 0.5647, 0.0419], ["O", "4e", 0.2261, 0.7495, 0.2926], ["O", "4e", 0.2594, 0.5859, 0.5395], ["O", "4e", 0.2829, 0.0792, 0.2983], ["O", "4e", 0.3516, 0.0585, 0.7859], ["O", "4e", 0.4903, 0.161, 0.5669]], "relaxed_in": "r²SCAN", "starting_structure": "a calculated one from the Materials Project"}, "ground_state": {"method": "r²SCAN", "program": "our DFT code", "energy_above_hull_meV_per_atom": 0, "magnetic_order": "none"}, "notes_on_the_results": {"notes": ["Charges from +1 to −1 were calculated, in a supercell of 112 atoms whose images lie 12.3 Å apart. There, at one mean-value k-point, away from Γ, VASP relaxed 13 defect structures with PBEsol, and then, with r²SCAN, the best at each charge that the defect held. A relaxation stops, often at its first step in the second functional, once it is predicted to gain under 4 meV more in the first or 8 meV in the second, and that gain is counted. One that runs out of steps may have up to 50 meV left. The size correction (after Kumagai and Oba) uses a static permittivity of 8.4 to 11.0 by axis. Of three sites it is on the one that is lowest at a charge of +1, by 0.04 and 0.09 eV in PBEsol. Its other charges were started only there, and on another site its levels may differ. Of the four sites that Ga has, only three were calculated.", "Aligned by the mean electrostatic potential, HSE06's valence-band top lies 0.77 eV below r²SCAN's, and its conduction-band bottom 0.33 eV above r²SCAN's, whose gap is 3.83 eV with the supercell's settings. Unless it is said below, a deep level stays put while those edges move, so its depth changes by that edge's shift.", "It isn't known whether the defect can turn negative.", "At a charge of +1, it has 4 O at 1.64 Å, where Ga had 4 O at 1.83 to 1.86 Å. At a charge of 0 the defect has the localised electron. 42% of its orbital is on one Ga, with 30% in all on two O nearby. The Ga's 4 bonds to O, of 1.82 to 1.91 Å, lengthen by between 0.07 and 0.36 Å. The Ga moves 0.35 Å relative to those neighbours.", "At a charge of −1 it or the atoms near it can rearrange, but the best such structure that was found misses being stable by 0.67 eV where it comes nearest: it has 4 O at 1.62 to 1.69 Å, where Ga had 4 O at 1.83 to 1.86 Å, and one O atom has moved 0.9 Å off its site.", "At a charge of −1 the extra electrons spread widely from each of the search's usual starting structures that settled in PBEsol, whose conduction band lies too low. So four distorted starting structures were relaxed again at a k-point where that band lies 0.52 eV higher. The lowest structure that kept those electrons localised was relaxed in r²SCAN at the usual k-point, and kept them there too.", "These further numbers aren't settled. The distortion that traps the electron costs 2.07 eV, so that its light would peak at 2.79 eV.", "At a charge of 0 the electron is loosely trapped. In our tests such ones came out up to 1.1 eV deeper than in HSE06, so that charge's energy and levels aren't settled.", "These numbers aren't settled, and are only for information. With the Fermi level at the valence-band top, the formation energy came out at 1.65 eV at a charge of 0. A localised carrier's energy is from an orbital of the distorted cell without it, and moves with its band edge from r²SCAN to HSE06. Counted from the valence-band top, the runs put the level (+1/0) at 4.86 eV.", "O₂ is taken as no richer than at 1000 K and 1 bar, and all else is at 0 K. With the Fermi level less than 3.22 eV above the valence-band top its energy is below zero, so it would form until it had pushed the Fermi level back.", "Only the nearest neighbours are listed, so longer bonds may be left out. HSE06 often makes so wide a gap too narrow, by a few tenths of an eV or, in the widest, by over 2 eV, so levels may lie further from one edge or both than is given, and one just inside the true gap may be missed. The edges' error also passes into the formation energies of charged states, and of those with a shallow or localised carrier."]}, "run_times": {"this_property": ["Our DFT code, r²SCAN single point (56 atoms, 12 k-points): 14 s on 16 vCPUs (AMD EPYC).", "Our DFT code, HSE06 single point (56 atoms, 8 k-points): 3.0 min on 32 vCPUs (AMD EPYC).", "Our DFT code, r²SCAN single point with band energies (56 atoms, 30 k-points, bands at 4 k-points): 21 s on 16 vCPUs (AMD EPYC).", "Our DFT code, r²SCAN DFPT Γ-point phonons, permittivity and Born charges with their ground state (56 atoms, 12 k-points, further k-points of its own for the field's response): 7.0 min on 16 vCPUs (AMD EPYC).", "pydefect, finite-size charge corrections, 19 runs: 2 to 5 s each on 4 vCPUs, summing to 56 s.", "Its runs, timed or not, include those on the perfect crystal, and any on an element, but not those behind its hull of competing phases."]}}